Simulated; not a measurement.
{"formula": "Ra2CmO4", "space_group": "Pbam", "property": "relaxed structure and formation energy", "method": {"name": "r²SCAN", "program": "dft", "known_error": "On compounds of Pa to Cm in our tests, with or without rVV10, it missed over 50 measured formation enthalpies by 0.07 to 0.08 eV per atom and 147 volumes by 2.2% on average."}, "notes": ["DFT took every step of the relaxation. No distortion of lower symmetry was looked for, except any that an order of spins or orbitals brings, so the crystal may be unstable against one.", "The values with spin–orbit coupling rest on a further run, with no atom moved and the spins started along c. All the others leave it out. With Pa to Cm we haven't tested the coupling's effect on the formation energy against measurement, and it can differ much between functionals and between programs.", "The hull is built from a list of measured and predicted phases of these elements, in the same method. Most of those were relaxed by a learned potential and then loosely by DFT, which in a few left the potential's cell as it was.", "In our tests the cohesive energies of Th to Cm missed by up to 1 eV per atom.", "The density takes Cm's mass number as 247.", "A label such as O1 counts that element's sites, in the structure's order.", "The formation energy is relative to bcc Ra, antiferromagnetic distorted double hcp Cm and O₂ molecules.", "Nearly all the compounds of Cm and Ra from which the hull is built are copies of like elements' compounds, so a missing competing phase is likelier than usual.", "A partly filled 5f shell has several states in r²SCAN, and a calculation can end in one that is up to 0.1 eV per atom above the lowest, with another gap and another ranking of the magnetic orders.", "The moments on curium are the spins alone, without the orbital moment, which opposes the spin and is usually as large or larger. The real moments on curium, and their order, may be quite different, or they may vanish.", "Radium and curium have no stable isotopes, so this crystal is radioactive.", "r²SCAN can choose the wrong magnetic order, or give one to a crystal that really has none."], "caution": "Some of these results are doubtful; see the notes after them.", "structure": {"cell": {"a": 6.689, "b": 10.877, "c": 3.758}, "sites": [["Ra", "4g", 0.0646, 0.3249, 0], ["Cm", "2b", 0, 0, 0.5], ["O", "4g", 0.2107, 0.0487, 0], ["O", "4h", 0.1267, 0.8231, 0.5]], "relaxed_in": "r²SCAN", "before_relaxation": {"source": "a guess, made by putting other elements into another crystal's structure, with its cell estimated from like compounds, by learned potentials and a fit to DFT's volumes", "space_group": "Pbam", "cell": {"a": 6.527, "b": 11.046, "c": 3.727}, "sites": [["Ra", "4g", 0.0612, 0.3221, 0], ["Cm", "2b", 0, 0, 0.5], ["O", "4g", 0.2116, 0.0454, 0], ["O", "4h", 0.1361, 0.8159, 0.5]]}}, "values": {"formation_energy_eV_per_atom": -2.807, "energy_above_hull_meV_per_atom": 66, "cohesive_energy_eV_per_atom": 5.39, "band_gap_eV": 0.49, "gap_is_direct": false, "least_direct_gap_eV": 0.61, "density_g_per_cm3": 9.27, "volume_Å3_per_atom": 19.53, "magnetic_order": "antiferromagnetic", "kind_of_order_is_decided_in_this_method": true, "net_moment_μB_per_formula_unit": 0.0, "formation_energy_with_spin_orbit_eV_per_atom": -2.841, "band_gap_with_spin_orbit_eV": 0.62, "dimensions_of_bonding": 3, "is_polar": false, "nearest_neighbours_Å": {"Cm–O": 2.1, "Ra–O": 2.74}, "neighbours": {"Ra": "7 O at 2.74 to 3.16 Å", "Cm": "6 O (2 at 2.10 and 4 at 2.41 Å, the nearest two 180° apart) [CmO₆ octahedron, uneven bonds, angles 77 to 103°]", "O1": "2 Cm at 2.41 Å (103° apart) and 3 Ra (1 at 2.74, 1 at 2.86 and 1 at 3.16 Å)", "O2": "1 Cm at 2.10 Å and 4 Ra at 2.79 Å"}, "shortest_distances_of_other_pairs_Å": {"Ra–Ra": 3.72, "Cm–Cm": 3.76, "Ra–Cm": 3.95}, "lowest_mixture_of_other_formulas": [{"formula": "Ra3Cm2O7", "space_group": "I4/mmm", "share_of_atoms": 0.857, "formation_energy_eV_per_atom": -2.932, "structure_is_by_analogy": true}, {"formula": "RaO", "space_group": "Fm-3m", "share_of_atoms": 0.143, "formation_energy_eV_per_atom": -2.527, "structure_is_by_analogy": true}], "energy_above_that_mixture_meV_per_atom": 66}, "notes_on_the_results": {"notes": ["Through its 7 O, Ra shares faces with 2 Ra, edges with 3 Ra and 4 Cm, and corners with 6 Ra and 2 Cm. Through its 6 O, Cm shares edges with 8 Ra and 2 Cm, and corners with 4 Ra.", "Another structure of this formula, one built by analogy with a form of Ba₂GdO₄, in space group I4/mmm, lies 55 meV per atom below the crystal. That structure has a formation energy of −2.862 eV per atom and 19.5 Å³ per atom, and is listed with 7 atoms in its primitive cell. On its own mesh of k-points, that structure's gap is zero in r²SCAN (a full calculation may find another magnetic order, and a gap that differs by about 1 eV).", "The relaxed crystal is itself among the listed phases, one built by analogy with a form of Sr₂CeO₄.", "Its gap is called direct or indirect in the zone of the magnetic cell, which is twice as large as the crystal's primitive cell and folds its bands. r²SCAN puts the filled 5f levels of curium too high and the empty ones too low, so the real gap may be much wider than r²SCAN's, as it was by 1.5 to 2 eV in our tests of three dioxides.", "Spin–orbit coupling changes the gap by at most a third, and on average narrows the direct gaps by under a third of the least one, so the bands are taken not to be inverted by it. Its band edges weren't searched for again with spin–orbit coupling, so its gap with that may be too wide."]}, "run_times": {"relaxation_and_ground_state": ["r²SCAN single point, 4 runs (14 atoms, spin-polarised): from 59 s (36 k-points) to 86 s (80 k-points, light settings) on 4 vCPUs (Intel Xeon), summing to 5.0 min.", "r²SCAN single point, 10 runs (spin-polarised): from 8 s (14 atoms, 72 k-points, light settings) to 94 s (28 atoms, 36 k-points, light settings) on 16 vCPUs, summing to 7.8 min.", "r²SCAN relaxation, 2 runs (spin-polarised): 2.9 min (14 atoms, 150 k-points, 9 steps) and 3.8 min (28 atoms, 72 k-points, 6 steps) on 16 vCPUs (Intel Xeon).", "r²SCAN single point with band energies, 3 runs (28 atoms, spin-polarised): from 22 s (24 k-points, bands at 14 k-points) to 2.3 min (72 k-points, bands at 68 k-points) on 16 vCPUs, summing to 3.1 min.", "r²SCAN+SOC single point with band energies (28 atoms, 24 k-points, bands at 14 k-points): 8.9 min on 16 vCPUs (Intel Xeon).", "Together these used 7.4 vCPU-hours."]}}